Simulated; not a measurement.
{"formula": "Cu2Al2Se3S", "space_group": "C2", "property": "point defect", "of": {"defect": "N on Se's site", "site": ["Se", "4c", 0.2502, 0.7341, 0.7502]}, "method": {"name": "r²SCAN supercell at one k-point, searched from several starting structures in PBEsol, corrected for its size, and set against HSE06's band edges", "program": "VASP 6.6.1, with our DFT code for the band edges and the permittivity, and pydefect 0.10.1 for the correction", "known_error": "Twenty-four acceptors' levels were 0.26 eV from measured ones on average, and mostly too deep, and localised holes were up to 0.8 eV too deep; formation energies were 0.5 eV off for Schottky and Frenkel pairs, nearly all in halides, and a like calculation of neutral oxygen vacancies was 0.8 eV off."}, "notes": ["N₂ is taken as no richer than at 1000 K and 1 bar, and all else is at 0 K.", "The remaining notes are on the crystal's structure and ground state.", "r²SCAN puts Cu's and Ag's filled d levels too high, so such a compound's gap is typically 0.6 to 1.1 eV too narrow, and can close."], "caution": "Some of these results are doubtful; see the notes after them.", "values": {"host_band_gap_eV": 2.46, "stable_charges": [0, -1], "further_charges_may_be_stable": true, "transition_levels": [{"charges": "0/-1", "above_valence_band_eV": 0.5, "below_conduction_band_eV": 1.96, "kind": "hole localised at the defect"}], "formation_energy_with_fermi_level_at_valence_band_top_eV": {"0": 2.23, "-1": 2.73}, "formation_energy_with_fermi_level_in_mid_gap_eV": 1.5, "growth_for_these_energies": {"favours_the_defect": "most", "chemical_potentials_from_elements_at_0_K_eV": {"N": -1.03, "Se": -0.35}, "in_equilibrium_with": ["N₂ gas at 1000 K and 1 bar", "solid CuAlS₂ from the Materials Project", "solid AlN from the Materials Project", "solid Cu₃Se₂ from the Materials Project"]}, "unpaired_electrons": {"0": 1, "-1": 0}, "capture_of_a_carrier": {"charge_before": 0, "captures": "electron", "zero_phonon_line_eV": 1.96, "relaxation_energy_eV": 0.14, "mean_phonon_energy_meV": null, "huang_rhys_factor": null, "classical_barrier_to_nonradiative_capture_eV": null, "emission_peak_if_radiative_eV": 1.82, "emission_width_at_300_K_eV": 0.2}}, "structure": {"cell": {"a": 12.183, "b": 5.52, "c": 5.516, "beta": 116.53}, "sites": [["Cu", "4c", 0.1179, 0, 0.8519], ["Al", "4c", 0.1227, 0.4793, 0.3787], ["Se", "2a", 0, 0.7332, 0], ["Se", "4c", 0.2502, 0.7341, 0.7502], ["S", "2b", 0, 0.2471, 0.5]], "relaxed_in": "r²SCAN", "starting_structure": "a calculated one from the Open Quantum Materials Database"}, "ground_state": {"method": "r²SCAN", "program": "our DFT code", "energy_above_hull_meV_per_atom": 4, "magnetic_order": "none"}, "notes_on_the_results": {"notes": ["Charges from +1 to −1 were calculated, in a supercell of 48 atoms whose images lie 10.3 Å apart. There, at one mean-value k-point, away from Γ, VASP relaxed seven defect structures with PBEsol, and then, with r²SCAN, the best at each charge that the defect held. A relaxation stops, often at its first step in the second functional, once it is predicted to gain under 4 meV more in the first or 8 meV in the second, and that gain is counted. One that runs out of steps may have up to 50 meV left. The size correction (after Kumagai and Oba) uses a static permittivity of 8.5 to 8.9 by axis. Of two sites it is on the one that is lowest at a charge of −1, by 0.09 eV in PBEsol. Its other charges were started only there, and on another site its levels may differ.", "Aligned by the mean electrostatic potential, HSE06's valence-band top lies 0.73 eV below r²SCAN's, and its conduction-band bottom 0.05 eV above r²SCAN's, whose gap is 1.68 eV with the supercell's settings. Unless it is said below, a deep level stays put while those edges move, so its depth changes by that edge's shift.", "At the level (0/−1) the hole is localised on a pair of Cu that were 3.00 Å apart. Its energy is taken from the orbital that it empties, in the distorted cell with that orbital filled, since r²SCAN would spread it out, and moves with the valence-band top from r²SCAN to HSE06. It isn't known whether the defect can turn positive, since no starting structure put a second hole into the first one's distortion.", "At a charge of −1, it has 2 Al at 1.82 Å and 2 Cu at 1.99 Å, where Se had 2 Al at 2.39 Å and 2 Cu at 2.43 Å, and lies 0.3 Å off the site. At a charge of 0 the defect has the localised hole. It is shared by two Cu, which close from 3.00 to 2.86 Å and hold 36% of its orbital each.", "These energies put the crystal 4 meV per atom above its competing phases of other formulas, which is within the functional's error, so it is taken as level with them, which narrows the chemical potentials' range or fixes them.", "At a charge of 0 the defect can capture an electron from the conduction-band bottom, which frees 1.96 eV. The atoms then move, by 1.9 amu^½ Å in mass-weighted distance, and give 0.14 eV to phonons, so the emission peaks at 1.82 eV. Of that relaxation, 0.07 eV is the correction for the cell's size, mostly for the ions' polarisation beyond it. The motion and its forces are only those within the cell. They relax too little within the cell for the phonons' energy to be told from noise, but by a classical estimate the band is 0.20 eV wide at half its height at 300 K. As it came, that energy is 48 meV, for a Huang–Rhys factor of 3.0, which is only for information. The two states' parabolas cross 5.8 eV up, which is the classical barrier to capture without light. Any error in HSE06's gap passes into these energies. With so little relaxation the barrier can't be told from noise either. In our tests in GaN, this method's emission peaks were 0.15 to 0.9 eV too low.", "Only the nearest neighbours are listed, so longer bonds may be left out. HSE06 often makes so wide a gap too narrow, by a few tenths of an eV or, in the widest, by over 2 eV, so levels may lie further from one edge or both than is given, and one just inside the true gap may be missed. The edges' error also passes into the formation energies of charged states, and of those with a shallow or localised carrier."]}, "run_times": {"this_property": ["Our DFT code, r²SCAN single point (8 atoms, 60 k-points): 9 s on 4 vCPUs (Intel Xeon).", "Our DFT code, HSE06 single point with band energies (8 atoms, 60 k-points, bands at 2 k-points): 64 s on 16 vCPUs (AMD EPYC).", "Our DFT code, r²SCAN single point with band energies (8 atoms, 135 k-points, bands at 4 k-points): 18 s on 4 vCPUs (Intel Xeon 6975P-C).", "Our DFT code, r²SCAN DFPT Γ-point phonons, permittivity and Born charges with their ground state (8 atoms, 96 k-points, further k-points of its own for the field's response): 1.9 min on 4 vCPUs (AMD EPYC 9R45).", "pydefect, finite-size charge corrections, 11 runs: 2 to 3 s each on 4 vCPUs, summing to 24 s.", "Its runs, timed or not, include those on the perfect crystal, and any on an element, but not those behind its hull of competing phases."]}}